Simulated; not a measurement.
{"title": "A matched pair for the selective deposition of Ru: Ru(EtCp)₂, with SiMe₃(NMe₂) as the inhibitor, on Ru(0001) and on HfO₂", "precursor": "Ru(EtCp)₂ [bis(ethylcyclopentadienyl)ruthenium]", "inhibitor": "SiMe₃(NMe₂) [(dimethylamino)trimethylsilane]", "co-reactant": "H₂ [hydrogen]", "series": ["Selective deposition: each precursor, after SiMe₃(NMe₂) [(dimethylamino)trimethylsilane], on two surfaces. The first is bare Ru(0001), and the second is amorphous HfO₂ with 6.7 OH per nm²", "Selective deposition: Ru(EtCp)₂ [bis(ethylcyclopentadienyl)ruthenium], after each inhibitor, on two surfaces. The first is bare Ru(0001), and the second is amorphous HfO₂ with 6.7 OH per nm²", "Selective deposition: Ru(EtCp)₂ [bis(ethylcyclopentadienyl)ruthenium], after SiMe₃(NMe₂) [(dimethylamino)trimethylsilane], on two surfaces. The first is bare Ru(0001), and the second is each member in turn"], "method": "Plane-wave PAW DFT, on periodic slabs. Learned potentials quenched any glass and proposed the poses and paths, and r²SCAN+rVV10 refined the lowest, so it gives the structures, bond lengths and charges. The other functionals' energies are single points on those structures, with hybrids only where the slab has a gap. A lower pose or path may exist, and only a few sorts of first reaction were searched. On a layer those were up to three sorts at what is left of the surface, and one attack on the inhibitor.", "known_errors": "Such calculations failed our test of whether they predict a measured selectivity. A kinetic rule, which we fixed beforehand, turned their energies into a call of growth on one surface, on the other, or with no selectivity. It was right for 22 of 50 published cases (44%), where always saying “no selectivity” is right for 25. Of the 25 selective cases it got 6 and had 3 backwards, and it called 9 of the other 25 selective. Where all the functionals agreed it was right for 19 of 38. On 24 further cases it got 11, as does that same guess. This tests the slabs, the energies and that rule together, and says nothing of any one energy's accuracy. The simpler comparisons of rates that are given here weren't tested themselves, and neither they nor the methods' agreement should be read as a forecast of whether or where a film grows. Each surface is one small, ideal patch, which is taken to stay as it is. A rate is that of the most reactive site that was found, however scarce, so a face with few such sites can seem as reactive as one with many. Steps, grain boundaries, dirt, later reactions, the precursor's decomposition in the gas and the growth of nuclei are left out, so a ratio of first steps' rates isn't a film's selectivity. This method's transition states missed our check against measurements: r²SCAN+rVV10 put 18 of 19, mostly of small molecules on silicon and metals, lower against the gas than experiments do, and was off by 0.38 eV on average (76% of their mean size, or 3.7 decades in a rate at 250 °C), and rev-vdW-DF2 by 0.30 eV (59%). A second check judged r²SCAN+rVV10's mean errors by pass marks that we fixed beforehand. Its measurements are mostly of small molecules, and its desorptions mostly of weakly bound ones, near 200 K. The 55 free-energy barriers to desorption from metals were 22% off, mostly too high, which passes, but is no better than guessing one value for all (rev-vdW-DF2 was 30% off, mostly too low, and misses). Without Au and Ag r²SCAN+rVV10's error is 32%, which would miss. The 31 on bare oxides and graphite were 18% off, which passes (rev-vdW-DF2 was 29% off, and misses). The 20 prefactors of desorption were 1.5 decades off, mostly too high, which only just passes, but is no better than guessing one value for all. The 16 free-energy barriers to a first reaction on metals were 26% off, mostly too low, which misses (rev-vdW-DF2 was 26% off, mostly too low, and misses). The 14 free-energy barriers to a layer's decomposition on metals were 51% off, mostly too high, which misses, and is no better than guessing one value for all (rev-vdW-DF2 was 50% off, and misses). The worst was four times too high, in a perfect layer that left its fragments no free site, and 3 more layers gave no value. The 10 chances that a precursor reacts at a collision were 4.2 decades off, too high in 8, which misses, and is no better than guessing one value for all (rev-vdW-DF2 was 4.0 decades off, too high in 8, and misses). About half of those references are our estimates from the dose that saturates a face, whereas the calculation is for its best site. The 12 chances that H₂ or CH₄ reacts at a collision with a metal were 1.6 decades off, too high in 12, which passes (rev-vdW-DF2 was 1.0 decades off, too high in 10, and passes). The 43 full layers' densities were 27% off, which misses. On metals the outcome was right for 42 of 43 molecules that react on heating, and 18 of 27 that leave whole, which misses. Another 5 of its slowest cases hadn't ended. No rate was checked for a precursor of Mo, Ru or Hf, on a native oxide, or for any precursor on a layer.", "definitions": "Energies are electronic ones, in eV, with no zero-point term. A binding energy, a top and a reaction energy count from the surface and the molecule apart, and are negative where they lie lower. A reaction's top is its highest saddle, or what stands in for one, and its products may lie higher still. Its barrier is that top above the whole molecule's bound state, as it's given. No barrier was searched between that state and the gas or a path's start, so the desorption barrier is taken as the binding's size. A reaction's values are those of the site where its path was followed, and its product may lie lower at another. A table of the fastest reaction's rates takes each method's own fastest at each temperature. But on a layer each reaction's way in from the gas was followed too, and gives the top where it's the harder step. A layer's loss counts from the intact layer, with any co-reactant apart. It's that of one of the better-held molecules, so a weaker one may go sooner, and the last ones later. A method that has no value for it is given r²SCAN+rVV10's in the fates. Those and the uptakes are a freshly dosed layer's, before any co-reactant. A star marks what is bound to the surface, and ·H a molecule or ligand that has taken up a hydrogen.", "rates": {"about": "Rates are by transition-state theory, from each named method's energies on r²SCAN+rVV10's structures, with a value for each temperature. The spread is the range of the methods' logarithms. rev-vdW-DF2 and optB88-vdW are close kin, so their agreement shows little. Gases are ideal, with their translation, rigid rotation, symmetry number and spin. Calculated vibrations are r²SCAN+rVV10's harmonic ones, of the whole molecule and of the surface's light atoms that it engages. A small imaginary one counts as real, and any under 50 cm⁻¹ is raised to that. Estimated vibrations come from a rule of ours, which turns a gas's rigid motions into soft vibrations and is fitted to calculated ones, so their prefactors are only typical ones. On 919 calculated states, most of them outside that fit, it misses the free energy's thermal part by 12% on average (about 13-fold in a rate at 280 °C), and by far more with bulky ligands, so it's shifted to match a like calculated state where there is one. For a bulky precursor that is bonded or reacting on an insulator's layer, that shift instead comes from fits of ours to how tightly its structure is held, made on about 4,000 calculated states. With each face left out in turn, they miss those states' thermal part by 5% on average (about threefold in a rate at 250 °C). They're less sure in the most crowded states, and at a top that is no saddle. On a conductor's layer the same fits are used, and are less sure, since they were made on insulators. They're corrected there by half of their mean miss on the clean face, for that precursor or else for others. Every site is taken to cover 0.2 nm², to match the calculated one, to ignore its neighbours and to trap each molecule that strikes it while it's empty. Desorption follows from that by detailed balance. “At once” marks a constant over kT/h, about 10¹³ s⁻¹, where this theory fails and no spread is given. A reaction's rate is how fast an unreacted site is converted for good, if that were its only reaction. A product can fall back until its by-product leaves, or until a further step uses it up, which is assumed to take a second. Only the time that a site spends unreacted is counted, so a rate can exceed that step's. A layer's group that leaves as a molecule counts as lost only once it's in the gas. An H atom that splits off an arriving molecule on a metal is assumed not to return. The rate includes the wait for a molecule, so it can't exceed the collisions, and methods that all reach that limit may still differ on the barrier. Tunnelling, other conformers and a weakly bound molecule's free gliding are left out, so the spread isn't the whole error. These are single steps on an ideal face, and not rates of growth.", "celsius": [150, 250, 350], "pressures_Pa": {"precursor": 10, "inhibitor": 100, "co-reactant": 100}}, "surfaces": {"Ru(0001)": {"is": "bare Ru(0001)", "work_function_eV": {"r²SCAN+rVV10": 5.15}}, "HfO₂": {"is": "amorphous HfO₂ with 6.7 OH per nm²", "note": "This is one patch of 1.2 nm² of one glass, whose sites differ from each other and from other patches'.", "slab's_band_edges_from_the_vacuum_eV": {"r²SCAN+rVV10": {"highest_filled": -5.69, "lowest_empty": -1.4}, "HSE06-D3(BJ)": {"highest_filled": -6.39, "lowest_empty": -1.07}}}}, "precursor_on_the_clean_surfaces": {"Ru(0001)": {"cell": "1.01 nm², 64 atoms before the gas, 3×3 k-points and 510 eV", "doubts": ["Some of these results are doubtful; see the notes after them."], "whole_molecule": {"held_by": "3 bonds between its Ru and the face's Ru and 5 bonds between its C and the face's Ru", "shortest_distances_Å": {"its Ru to the face's Ru": 2.56, "its C to the face's Ru": 2.14}, "its_most_stretched_bond": "Ru–C, by 114%", "bader_charge_of_the_bound_molecule_e": -0.38, "binding_energy_eV": {"r²SCAN+rVV10": -3.15, "rev-vdW-DF2": -2.7, "optB88-vdW": -2.62, "spread": "0.53 eV (17%)"}, "vibrations": "calculated", "desorption": {"log10_prefactor_per_second_at_250_C": 18.1, "log10_rate_constant_per_second": {"r²SCAN+rVV10": [-20.3, -13.0, -8.0], "rev-vdW-DF2": [-15.0, -8.6, -4.3], "optB88-vdW": [-14.0, -7.9, -3.7], "spread": [6.3, 5.1, 4.3]}}}, "fastest_reaction_by_r²SCAN+rVV10_at_250_C": {"equation": "Ru(EtCp)₂ → C₁₄H₁₇Ru* + H*, by C–H scission", "doubts": ["Its top is the highest structure on the lowest way through all that DFT's search calculated, and may be no true saddle.", "Some of these results are doubtful; see the notes after them."], "sort": "scission of one of its C–H bonds", "lengths_at_its_top_Å": {"C–H, parting": 1.44}, "bader_charge_of_the_gas's_atoms_at_its_end_e": -0.59, "reaction_energy_eV": {"r²SCAN+rVV10": -3.94, "rev-vdW-DF2": -3.44, "optB88-vdW": -3.31, "spread": "0.63 eV (16%)"}, "vibrations": "calculated", "log10_prefactor_per_second_at_250_C": 13.0, "notes_on_the_results": {"doubts": ["An approximate top stands in for its transition state, so its rate is rough.", "On its path the molecule comes near its periodic image, so the values include that contact."]}}, "other_reactions": [{"equation": "Ru(EtCp)₂ → Ru(EtCp)* + EtCp*", "no_result": "DFT followed it, but its top, its product or its rate was unsound, so its values are left out. As calculated it wasn't clearly faster than those that are given, though it might be."}], "notes_on_the_results": {"doubts": ["The bound molecule comes within 2.3 Å of its periodic image, so its energy includes that contact.", "The bound molecule has a bond far longer than in the gas (Ru–C, by 114%), so it's only loosely called whole. Its binding, and the barriers that count from it, are those of a molecule that has already opened or partly come apart."]}}, "HfO₂": {"cell": "1.19 nm², 105 atoms before the gas, 1×1 k-points and 540 eV", "doubts": ["Some of these results are doubtful; see the notes after them."], "whole_molecule": {"held_by": "no bond or hydrogen bond, going by distances", "shortest_distances_Å": {"its H to the face's Hf": 2.99}, "bader_charge_of_the_bound_molecule_e": 0.01, "binding_energy_eV": {"r²SCAN+rVV10": -1.4, "rev-vdW-DF2": -1.16, "optB88-vdW": -1.54, "HSE06-D3(BJ)": -1.65, "ωB97M-V": -1.52, "spread": "0.49 eV (35%)"}, "vibrations": "calculated", "desorption": {"log10_prefactor_per_second_at_250_C": 17.6, "log10_rate_constant_per_second": {"r²SCAN+rVV10": [2.2, 5.2, 7.2], "rev-vdW-DF2": [5.0, 7.5, 9.1], "optB88-vdW": [0.5, 3.8, 6.0], "HSE06-D3(BJ)": [-0.7, 2.8, 5.2], "ωB97M-V": [0.8, 4.0, 6.2], "spread": [5.7, 4.7, 3.9]}}}, "fastest_reaction_by_r²SCAN+rVV10_at_250_C": {"equation": "O–H* + Ru(EtCp)₂ → O–Ru(EtCp)* + EtCpH", "sort": "exchange of its EtCp with the face's O–H", "lengths_at_its_top_Å": {"O–H, parting": 1.8, "H–C, forming": 1.14, "Ru–O, forming": 2.99}, "reaction_energy_with_the_by_product_in_the_gas_eV": {"r²SCAN+rVV10": 1.28, "rev-vdW-DF2": 1.4, "optB88-vdW": 1.08, "HSE06-D3(BJ)": 1.24, "ωB97M-V": 1.3, "spread": "0.32 eV (25%)"}, "desorption_barrier_of_the_by_product_eV": {"r²SCAN+rVV10": 1.38, "rev-vdW-DF2": 1.33, "optB88-vdW": 1.45, "HSE06-D3(BJ)": 1.23, "ωB97M-V": 1.15, "spread": "0.30 eV (22%)"}, "vibrations": "calculated", "log10_prefactor_per_second_at_250_C": 11.8}, "other_reactions": [{"equation": "Ru(EtCp)₂ → Ru(EtCp)* + EtCp*", "doubts": ["Some of these results are doubtful; see the notes after them."], "r²SCAN+rVV10": {"reaction_energy_eV": 1.53}, "notes_on_the_results": {"doubts": ["At 250 °C its product mostly falls back.", "Its saddle is very loose, or another motion's."]}}], "notes_on_the_results": {"doubts": ["The bound molecule comes within 2.5 Å of its periodic image, so its energy includes that contact."]}}}, "inhibitor_on_the_clean_surfaces": {"Ru(0001)": {"cell": "1.01 nm², 64 atoms before the gas, 3×3 k-points and 510 eV", "whole_molecule": {"held_by": "1 bond between its N and the face's Ru", "shortest_distances_Å": {"its N to the face's Ru": 2.35}, "its_most_stretched_bond": "Si–N, by 5%", "bader_charge_of_the_bound_molecule_e": 0.03, "binding_energy_eV": {"r²SCAN+rVV10": -1.45, "rev-vdW-DF2": -1.1, "optB88-vdW": -1.15, "spread": "0.35 eV (24%)"}, "vibrations": "calculated", "desorption": {"log10_prefactor_per_second_at_250_C": 18.7, "log10_rate_constant_per_second": {"r²SCAN+rVV10": [1.7, 5.0, 7.2], "rev-vdW-DF2": [5.9, 8.4, 10.0], "optB88-vdW": [5.3, 7.9, 9.6], "spread": [4.2, 3.4, 2.8]}}}, "fastest_reaction_by_r²SCAN+rVV10_at_250_C": {"equation": "SiMe₃(NMe₂) → C₅H₁₄NSi* + H*, by C–H scission", "doubts": ["Some of these results are doubtful; see the notes after them."], "sort": "scission of one of its C–H bonds", "lengths_at_its_top_Å": {"C–H, parting": 1.45}, "bader_charge_of_the_gas's_atoms_at_its_end_e": -0.6, "reaction_energy_eV": {"r²SCAN+rVV10": -2.25, "rev-vdW-DF2": -1.81, "optB88-vdW": -1.68, "spread": "0.57 eV (25%)"}, "vibrations": "calculated", "log10_prefactor_per_second_at_250_C": 12.0, "notes_on_the_results": {"doubts": ["Its reaction energy is that of a lower form of the product, to which no way was calculated."]}}, "other_reactions": [{"equation": "SiMe₃(NMe₂) → SiMe₃* + NMe₂*", "doubts": ["Some of these results are doubtful; see the notes after them."], "r²SCAN+rVV10": {"reaction_energy_eV": -2.14}, "notes_on_the_results": {"doubts": ["No path was found.", "On its path the molecule comes near its periodic image, so the values include that contact.", "Its reaction energy is that of a lower form of the product, to which no way was calculated."]}}]}, "HfO₂": {"cell": "1.19 nm², 105 atoms before the gas, 1×1 k-points and 540 eV", "whole_molecule": {"held_by": "1 bond between its N and the face's Hf", "shortest_distances_Å": {"its N to the face's Hf": 2.73}, "its_most_stretched_bond": "Si–N, by 4%", "bader_charge_of_the_bound_molecule_e": 0.02, "binding_energy_eV": {"r²SCAN+rVV10": -1.17, "rev-vdW-DF2": -0.89, "optB88-vdW": -1.18, "HSE06-D3(BJ)": -1.27, "ωB97M-V": -1.31, "spread": "0.42 eV (36%)"}, "vibrations": "calculated", "desorption": {"log10_prefactor_per_second_at_250_C": 19.3, "log10_rate_constant_per_second": {"r²SCAN+rVV10": [6.9, 9.3, 10.9], "rev-vdW-DF2": [10.4, 12.1, "at once"], "optB88-vdW": [6.9, 9.3, 10.9], "HSE06-D3(BJ)": [5.8, 8.4, 10.1], "ωB97M-V": [5.3, 8.0, 9.8], "spread": [5.1, 4.1, null]}}}, "fastest_reaction_by_r²SCAN+rVV10_at_250_C": {"equation": "O–H* + SiMe₃(NMe₂) → O–SiMe₃* + HNMe₂", "sort": "exchange of its NMe₂ with the face's O–H", "lengths_at_its_top_Å": {"O–H, parting": 1.67, "H–N, forming": 1.04, "Si–O, forming": 1.85}, "reaction_energy_with_the_by_product_in_the_gas_eV": {"r²SCAN+rVV10": -0.96, "rev-vdW-DF2": -0.85, "optB88-vdW": -0.94, "HSE06-D3(BJ)": -1.02, "ωB97M-V": -0.95, "spread": "0.17 eV (18%)"}, "desorption_barrier_of_the_by_product_eV": {"r²SCAN+rVV10": 0.95, "rev-vdW-DF2": 0.84, "optB88-vdW": 1.01, "HSE06-D3(BJ)": 0.97, "ωB97M-V": 0.93, "spread": "0.17 eV (18%)"}, "vibrations": "calculated", "log10_prefactor_per_second_at_250_C": 11.8}, "other_reactions": [{"equation": "SiMe₃(NMe₂) → SiMe₃* + NMe₂*, with further changes of bonds", "doubts": ["Some of these results are doubtful; see the notes after them."], "r²SCAN+rVV10": {"reaction_energy_eV": -1.41}, "notes_on_the_results": {"doubts": ["Bonds other than its own changed too, and the energies include that.", "Its reaction energy is that of a lower form of the product, to which no way was calculated."]}}]}}, "inhibitor_layers": {"Ru(0001)": {"form": "a layer of SiC₅H₁₄N from SiMe₃(NMe₂), held by C–Ru and N–Ru bonds (SiMe₃(NMe₂) → SiC₅H₁₄N* + ½ H₂)", "molecules_in_the_cell": 3, "molecules_per_nm2": 1.9, "height_Å": 5.4, "bonds_to_the_face": {"C–Ru": {"for_each_molecule": 3.0, "mean_Å": 2.33}, "N–Ru": {"for_each_molecule": 1.0, "mean_Å": 2.34}}, "share_of_the_face_hidden_from_above": 0.8, "widest_opening_from_above_Å": 1.8, "widest_opening_with_one_missing_Å": 7.6, "energy_of_adding_the_first_eV": {"r²SCAN+rVV10": -1.65, "rev-vdW-DF2": -1.35, "optB88-vdW": -1.29, "spread": "0.36 eV (22%)"}, "loss_by_heat": {"equation": "C₅H₁₄NSi* → CH₂* + C₄H₁₂NSi*", "doubts": ["Only the scission of one of each molecule's Si–C bonds was searched. Its other bonds may part far sooner.", "Some of these results are doubtful; see the notes after them."], "reaction_energy_eV": {"r²SCAN+rVV10": -0.73, "rev-vdW-DF2": -0.68, "optB88-vdW": -0.59, "spread": "0.14 eV (19%)"}, "vibrations": "calculated and estimated", "log10_rate_of_crossing_its_top_per_molecule_per_second": {"r²SCAN+rVV10": [10.1, 10.6, 11.0], "rev-vdW-DF2": [10.3, 10.8, 11.1], "optB88-vdW": [9.4, 10.1, 10.5], "spread": [0.9, 0.7, 0.6]}, "notes_on_the_results": {"doubts": ["By r²SCAN+rVV10 at 250 °C its product mostly falls back, so its rate of crossing is an upper limit on its decomposing by this path.", "Another proposed path, which might be lower, came to nothing in DFT.", "In C₅H₁₄NSi* → CH₂* + C₄H₁₂NSi* nothing was followed to the gas. Its products were reached by no joined path, and may still lie far above their lowest places. So the molecule may decompose nearly as fast as it crosses that top.", "Its reaction energy is that of a lower form of the product, to which no way was calculated."]}}, "loss_by_H₂": {"equation": "C₅H₁₄NSi* + H₂ → SiMe₃(NMe₂) + H*", "doubts": ["Some of these results are doubtful; see the notes after them."], "reaction_energy_with_the_by_product_in_the_gas_eV": {"r²SCAN+rVV10": 0.61, "rev-vdW-DF2": 0.45, "optB88-vdW": 0.54, "spread": "0.16 eV (26%)"}, "vibrations": "calculated", "log10_rate_per_molecule_per_second": {"r²SCAN+rVV10": [-1.6, 2.5, 4.5], "rev-vdW-DF2": [1.6, 3.6, 3.9], "optB88-vdW": [2.0, 3.4, 3.5], "spread": [3.6, 1.1, 1.0]}, "notes_on_the_results": {"doubts": ["Its path passes through a minimum at -1.14 eV in r²SCAN+rVV10, and its rate includes the wait there, with another state's vibrations standing in for that minimum's.", "This is of H₂'s binding. The face has rearranged under the bound molecule, in that 2 of its Ru–C and 1 of its Ru–H bonds parted. The binding includes that, and no barrier to it was searched for.", "This is of H₂'s binding. The bound molecule has a bond far longer than in the gas (H–H, by 31%), so it's only loosely called whole.", "The layer is crowded, in that its weakest molecule gains 0.4 eV less than a lone one in r²SCAN+rVV10. Any one molecule's loss can relieve that, so a fast loss may only thin the layer."]}}}, "HfO₂": {"height_Å": 3.5, "bonds_to_the_face": {"Si–O": {"for_each_molecule": 1.0, "mean_Å": 1.66}}, "share_of_the_face_hidden_from_above": 0.76, "widest_opening_from_above_Å": 3.5, "widest_opening_with_one_missing_Å": 5.1, "face's_protons_left_in_the_cell": {"O–H": 5}, "energy_of_adding_the_first_eV": {"r²SCAN+rVV10": -1.02, "rev-vdW-DF2": -0.89, "optB88-vdW": -1.01, "HSE06-D3(BJ)": -1.08, "ωB97M-V": -1.03, "spread": "0.19 eV (19%)"}, "loss_by_heat": {"equation": "C₃H₉OSi* + H* → C₃H₁₀OSi", "note": "In r²SCAN+rVV10 its top is crossed far faster than this, and the rate is set by the escape of what leaves.", "reaction_energy_with_the_by_product_adsorbed_eV": {"r²SCAN+rVV10": 0.79, "rev-vdW-DF2": 0.72, "optB88-vdW": 0.72, "HSE06-D3(BJ)": 0.78, "ωB97M-V": 0.82, "spread": "0.10 eV (13%)"}, "reaction_energy_with_the_by_product_in_the_gas_eV": {"r²SCAN+rVV10": 2.28, "rev-vdW-DF2": 2.02, "optB88-vdW": 2.25, "HSE06-D3(BJ)": 2.31, "ωB97M-V": 2.36, "spread": "0.34 eV (15%)"}, "vibrations": "calculated", "log10_rate_per_molecule_per_second": {"r²SCAN+rVV10": [-7.8, -2.8, 0.5], "rev-vdW-DF2": [-4.7, -0.3, 2.6], "optB88-vdW": [-7.4, 0.8], "HSE06-D3(BJ)": [-8.2, -3.1, 0.3], "ωB97M-V": [-8.7, -3.6, -0.1]}}, "loss_by_H₂": {"equation": "C₃H₉OSi* + H₂ → C₃H₁₀OSi + H*", "reaction_energy_with_the_by_product_in_the_gas_eV": {"r²SCAN+rVV10": 2.01, "rev-vdW-DF2": 1.93, "optB88-vdW": 2.15, "HSE06-D3(BJ)": 1.98, "ωB97M-V": 1.98, "spread": "0.22 eV (11%)"}, "vibrations": "calculated", "log10_rate_per_molecule_per_second": {"r²SCAN+rVV10": [-15.9, -12.2, -9.8], "rev-vdW-DF2": [-16.0, -12.3, -9.9], "optB88-vdW": [-17.1, -12.9, -10.3], "HSE06-D3(BJ)": [-15.9, -12.2, -9.8], "ωB97M-V": [-16.9, -13.1, -10.6], "spread": [1.2, 0.9, 0.8]}}}}, "precursor_on_a_full_layer": {"Ru(0001)": {"note": "These take the layer as given, though r²SCAN+rVV10 doesn't show it to stay at 150 or 250 or 350 °C.", "cell": "1.57 nm², with 163 atoms in the slab and its layer, 2×2 k-points and a cutoff of 510 eV", "not_searched": ["The clean face's reaction Ru(EtCp)₂ → Ru(EtCp)* + EtCp* wasn't searched here."], "whole_molecule": {"held_by": "no bond or hydrogen bond, going by distances", "shortest_distances_Å": {"its H to an inhibitor's H": 2.06}, "height_of_its_Ru_above_the_undisturbed_layer's_highest_heavy_atom_Å": 2.9, "bader_charge_of_the_bound_molecule_e": -0.01, "binding_energy_eV": {"r²SCAN+rVV10": -0.63, "rev-vdW-DF2": -0.56, "optB88-vdW": -0.82, "spread": "0.26 eV (41%)"}, "vibrations": "estimated", "desorption": {"log10_rate_constant_per_second": {"r²SCAN+rVV10": [12.0, "at once", "at once"], "rev-vdW-DF2": [12.8, "at once", "at once"], "optB88-vdW": [9.8, 11.4, 12.5], "spread": [3.0, null, null]}}}, "fastest_reaction_by_r²SCAN+rVV10_at_250_C": {"equation": "Ru(EtCp)₂ → C₁₄H₁₇Ru* + H*, by C–H scission", "doubts": ["Some of these results are doubtful; see the notes after them."], "sort": "scission of one of its C–H bonds", "lengths_at_its_top_Å": {"C–H, parting": 1.51}, "reaction_energy_eV": {"r²SCAN+rVV10": -0.47, "rev-vdW-DF2": -0.14, "optB88-vdW": -0.47, "spread": "0.33 eV (70%)"}, "vibrations": "estimated", "log10_prefactor_per_second_at_250_C": 12.6, "notes_on_the_results": {"doubts": ["By r²SCAN+rVV10 at 250 °C its H could return within a second, so its rate holds only if that H is carried off.", "The search moved inhibitors by up to 2.6 Å across the face, and the energies include that. No barrier to those moves was calculated, so the layer may block more than this shows."]}}}, "HfO₂": {"note": "These take the layer as given, though r²SCAN+rVV10 doesn't show it to stay at 350 °C.", "cell": "1.19 nm², with 141 atoms in the slab and its layer, 1×1 k-points and a cutoff of 540 eV", "not_searched": ["The clean face's reaction Ru(EtCp)₂ → Ru(EtCp)* + EtCp* wasn't searched here."], "whole_molecule": {"held_by": "no bond or hydrogen bond, going by distances", "shortest_distances_Å": {"its H to an inhibitor's H": 2.21}, "height_of_its_Ru_above_the_undisturbed_layer's_highest_heavy_atom_Å": 0.2, "bader_charge_of_the_bound_molecule_e": 0.01, "binding_energy_eV": {"r²SCAN+rVV10": -0.89, "rev-vdW-DF2": -0.78, "optB88-vdW": -1.16, "HSE06-D3(BJ)": -1.01, "ωB97M-V": -1.04, "spread": "0.38 eV (43%)"}, "vibrations": "estimated", "desorption": {"log10_prefactor_per_second_at_250_C": 18.2, "log10_rate_constant_per_second": {"r²SCAN+rVV10": [8.9, 10.7, 11.9], "rev-vdW-DF2": [10.3, 11.9, 12.9], "optB88-vdW": [5.7, 8.1, 9.7], "HSE06-D3(BJ)": [7.5, 9.6, 11.0], "ωB97M-V": [7.2, 9.3, 10.7], "spread": [4.6, 3.8, 3.2]}}}, "fastest_reaction_by_r²SCAN+rVV10_at_250_C": {"equation": "O–H* + Ru(EtCp)₂ → O–Ru(EtCp)* + EtCpH", "doubts": ["Some of these results are doubtful; see the notes after them."], "sort": "exchange of its EtCp with the face's O–H", "lengths_at_its_top_Å": {"O–H, parting": 2.09, "H–C, forming": 1.09, "Ru–O, forming": 2.78}, "reaction_energy_with_the_by_product_in_the_gas_eV": {"r²SCAN+rVV10": 1.55, "rev-vdW-DF2": 1.64, "optB88-vdW": 1.3, "HSE06-D3(BJ)": 1.55, "ωB97M-V": 1.54, "spread": "0.34 eV (22%)"}, "vibrations": "estimated", "log10_prefactor_per_second_at_250_C": 11.4, "notes_on_the_results": {"doubts": ["Its saddle wasn't followed down to the reactants and the products.", "In DFT its products didn't keep the equation's bonds while they lay together on the surface, so only their energy apart is given."]}}}}, "precursor_on_a_layer_with_one_molecule_missing": {"Ru(0001)": {"note": "These take the layer as given, though r²SCAN+rVV10 doesn't show it to stay at 150 or 250 or 350 °C.", "cell": "1.57 nm², with 142 atoms in the slab and its layer, 2×2 k-points and a cutoff of 510 eV", "not_searched": ["No further reaction was searched, since in the learned potential the precursor reacts freely with the face itself."], "whole_molecule": {"held_by": "bonding of its Ru to the face's Ru, bonding of its H to the face's Ru and bonding of its C to the face's Ru", "shortest_distances_Å": {"its H to the face's Ru": 1.79, "its Ru to the face's Ru": 2.47}, "height_of_its_Ru_above_the_undisturbed_layer's_highest_heavy_atom_Å": -2.6, "bader_charge_of_the_bound_molecule_e": -0.33, "binding_energy_eV": {"r²SCAN+rVV10": -0.91, "rev-vdW-DF2": -0.58, "optB88-vdW": -0.83, "spread": "0.33 eV (36%)"}, "vibrations": "estimated", "desorption": {"log10_prefactor_per_second_at_250_C": 18.0, "log10_rate_constant_per_second": {"r²SCAN+rVV10": [6.7, 8.9, 10.3], "rev-vdW-DF2": [10.6, 12.0, 13.0], "optB88-vdW": [7.6, 9.6, 10.9], "spread": [3.9, 3.1, 2.7]}}}, "fastest_reaction_by_r²SCAN+rVV10_at_250_C": {"equation": "Ru(EtCp)₂ → C₁₄H₁₇Ru* + H*, by C–H scission", "doubts": ["Some of these results are doubtful; see the notes after them."], "sort": "scission of one of its C–H bonds", "lengths_at_its_top_Å": {"C–H, parting": 1.4}, "reaction_energy_eV": {"r²SCAN+rVV10": -1.36, "rev-vdW-DF2": -0.99, "optB88-vdW": -1.31, "spread": "0.37 eV (27%)"}, "vibrations": "estimated", "notes_on_the_results": {"doubts": ["By r²SCAN+rVV10 at 250 °C its H could return within a second, so its rate holds only if that H is carried off.", "Its saddle wasn't followed down to the reactants and the products."]}}}, "HfO₂": {"note": "These take the layer as given, though r²SCAN+rVV10 doesn't show it to stay at 350 °C.", "cell": "1.19 nm², with 129 atoms in the slab and its layer, 1×1 k-points and a cutoff of 540 eV", "not_searched": ["The clean face's reaction Ru(EtCp)₂ → Ru(EtCp)* + EtCp* wasn't searched here."], "whole_molecule": {"held_by": "no bond or hydrogen bond, going by distances", "shortest_distances_Å": {"its H to the face's Hf": 3.29}, "height_of_its_Ru_above_the_undisturbed_layer's_highest_heavy_atom_Å": -0.7, "bader_charge_of_the_bound_molecule_e": -0.01, "binding_energy_eV": {"r²SCAN+rVV10": -1.05, "rev-vdW-DF2": -0.91, "optB88-vdW": -1.31, "HSE06-D3(BJ)": -1.25, "ωB97M-V": -1.22, "spread": "0.40 eV (38%)"}, "vibrations": "estimated", "desorption": {"log10_prefactor_per_second_at_250_C": 18.2, "log10_rate_constant_per_second": {"r²SCAN+rVV10": [7.0, 9.2, 10.6], "rev-vdW-DF2": [8.7, 10.6, 11.8], "optB88-vdW": [3.9, 6.7, 8.5], "HSE06-D3(BJ)": [4.7, 7.3, 9.0], "ωB97M-V": [5.0, 7.5, 9.2], "spread": [4.8, 3.9, 3.3]}}}, "other_reactions": [{"equation": "O–[C₃H₉Si]* + Ru(EtCp)₂ → O–Ru(EtCp)* + [C₃H₉Si]EtCp, where the inhibitor's group is in square brackets", "doubts": ["Its way in between the inhibitors wasn't followed all the way from the gas, and may have a higher point.", "Some of these results are doubtful; see the notes after them."], "r²SCAN+rVV10": {"reaction_energy_with_the_by_product_in_the_gas_eV": 3.26}, "notes_on_the_results": {"doubts": ["Its saddle wasn't followed down to the reactants and the products.", "Its product is a lower form that another search met, perhaps at another place, and no path to that form was searched."]}}]}}, "comparison": {"about": "These are calculated steps on ideal slabs, and no forecast of whether or where a film grows, even where the methods agree. A rule that we built on such steps called 22 of 50 published cases of selective deposition rightly (44%), where always saying “no selectivity” gets 25. What follows comes from the same states as the rates above. The precursor's uptake is how often an empty site gains it for at least a second. Where the bound molecule stays that long, every collision is assumed to count, less any that a calculated saddle before that state turns back. Otherwise it's the collisions times the chance of its likeliest reaction that leaves its central atom there. It has a range where a product can fall back or carry that atom off, or where the whole molecule, if it ignored its neighbours, would fill most sites but leaves within a second, as the further step that uses that state up takes a second or no time. Where r²SCAN+rVV10 has a by-product leave within that second, its calculated exit is the further step, and gives no range. By our own criterion the inhibitor stays where a lone molecule takes the layer's form within 100 s at 100 Pa, and then can't return to the gas within a second. A form that loses an H to a metal, or an acidic one to a bare metallic nitride's N or a metal's adsorbed O (whose hop to the metal is assumed), stays instead unless it's over 0.2 eV uphill in free energy, with that H adsorbed or gone as H₂ at 0.1 Pa, and always where we lack the H's energy. The layer is then taken to be complete, unless heat removes one of its molecules, or takes one over the top of a scission on a metal (other than a β hydrogen's), within a second, which may only thin it, and the precursor then has no rate. Nor has it where a form that wouldn't last crosses such a top, or loses one of two fragments other than H, sooner than it returns to the gas. Otherwise, where no form stays the surface is taken to be clean, though a few molecules may still break there, and where only another form does, whose layer wasn't calculated, the precursor has no rate. A layer is full by our own cut-off on what a further molecule gains, and a missing molecule's site is as it was before the inhibitor came. Further bonds, cross-links and reactions of a molecule's leftover ligands are left out, and only a few sorts of loss were searched. A form that has given off a by-product is assumed not to return, though on a hydroxylated oxide it might, by taking a neighbouring OH's proton.", "the_inhibitor's_fate": {"Ru(0001)": {"note": "These leave out a possible way of decomposing, which wasn't searched.", "r²SCAN+rVV10": ["thins or decomposes", "thins or decomposes", "thins or decomposes"], "rev-vdW-DF2": ["thins or decomposes", "thins or decomposes", "thins or decomposes"], "optB88-vdW": ["thins or decomposes", "thins or decomposes", "thins or decomposes"]}, "HfO₂": {"r²SCAN+rVV10": ["stays", "stays", "thins or decomposes"], "rev-vdW-DF2": ["stays", "stays", "thins or decomposes"], "optB88-vdW": ["stays", "stays", "thins or decomposes"], "HSE06-D3(BJ)": ["stays", "stays", "thins or decomposes"], "ωB97M-V": ["stays", "stays", "stays"]}}, "log10_of_the_precursor's_uptake_on_Ru(0001)_over_that_on_HfO₂": {"without the inhibitor": {"r²SCAN+rVV10": ["0.0 to 15.3", 13.0, 11.7], "rev-vdW-DF2": [16.9, 14.3, 12.9], "optB88-vdW": ["0.0 to 13.0", "0.0 to 10.7", 9.6], "spread": [16.9, 14.3, 3.3]}}, "at_250_C": {"the inhibitor": "By r²SCAN+rVV10, on Ru(0001) the inhibitor thins or decomposes, and on HfO₂ it stays. On Ru(0001) heat breaks up a better-held molecule of the layer in very roughly 10^-11 s (C₅H₁₄NSi* → CH₂* + C₄H₁₂NSi*, -0.7 eV), though its fragments may rejoin. What that leaves can differ from the calculated gap. On Ru(0001) H₂ removes a better-held molecule of the layer in about 10^-3 s (C₅H₁₄NSi* + H₂ → SiMe₃(NMe₂) + H*, +0.6 eV), which may only thin it, as it's crowded. What that leaves can differ from the calculated gap. On HfO₂ heat removes a better-held molecule of the layer in about 10^3 s (C₃H₉OSi* + H* → C₃H₁₀OSi, +2.3 eV). What that leaves can differ from the calculated gap. On HfO₂ one more molecule would still lower the free energy, by about 0.8 eV, so a real layer is probably denser, and may block better.", "without the inhibitor": "By r²SCAN+rVV10, on Ru(0001) the precursor binds by 3.2 eV and stays, and is assumed to be taken up at every collision, which is an upper limit, as any barrier on its way in is left out. On Ru(0001) its bound state already has a bond far longer than in the gas, and so is partly reacted. On HfO₂ the precursor is taken up by reacting (O–H* + Ru(EtCp)₂ → O–Ru(EtCp)* + EtCpH), at about 10^-9 s⁻¹. Its calculated uptake is at least tenfold faster on Ru(0001) by r²SCAN+rVV10 and rev-vdW-DF2, but left undecided between the two by optB88-vdW."}}}